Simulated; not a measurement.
{"material": "amorphous In₄₂Ga₃₂Sn₂₆ oxide", "family": "amorphous oxide semiconductors", "design": {"base": "In", "second": "Sn", "second_percent": 26, "third": "Ga", "third_percent": 32, "fourth": null, "fourth_percent": 0}, "nominal_atomic_percent": {"Ga": 12.17, "In": 15.97, "O": 61.98, "Sn": 9.89}, "method": "One cell of this glass, which learned potentials quenched from the melt and DFT then relaxed. One cell's values scatter about the glass's. Springs kept the hot anions from pairing. So fast a quench leaves more disorder than a real glass has, and the composition may really crystallise or unmix. VASP then calculated the cells in r²SCAN+rVV10 at one k-point, without spin. A cell counts as relaxed if no force is over 0.15 eV/Å. A learned potential proposes how the ions follow a strain or a field, and directions in which it slides are pinned. That can leave one cell's modulus a fifth too high. The moduli are Voigt's averages, an upper bound. Neighbours are counted within 1.32 times the cation's usual distance to its three nearest anions, and their means are over the cations. The mean bond length averages each kind of bond's median. The formation energy is from the elements' crystals and molecules, whose runs had their own cutoff and k-meshes, with no correction. The electrons' responses are plain r²SCAN's. ε∞ is from our DFT code, by perturbation theory on a 3×3×3 mesh, with the cells as VASP had relaxed them. The ions' part of κ is VASP's, with Born charges from a finite field at one k-point. The spectrum is VASP's, of independent electrons on a 3×3×3 mesh, with the empty bands raised by HSE06's shift. Tauc's line is fitted where α is 30,000 to 200,000 per cm, and no gap is given where it ends well below the cells' lowest transitions. The index is at 633 nm, from our DFT code's ε∞, with that spectrum's dispersion.", "check_against_measurements": {"summary": "Against measurements on dense films and bulk glasses of oxides and oxynitrides, this method's mean error, and its root-mean-square error in a change, were: density 1% low and 5% (45 cases); Young's modulus 18% low and 21% (29 cases); index 1% high and 3% (34 cases); dielectric constant κ 3% low and 37% (76 cases); Tauc gap 13% low and 23% (31 cases, and 1 with no value). Over amorphous materials of all sorts, they were 1% high and 2% for 50 bond lengths, and 1% high and 13% for 53 coordination numbers. No formation energy or thermal conductivity was compared. Those cases had ε∞ from VASP's finite field at one k-point, so the index and κ with our DFT code's ε∞ haven't been compared with measurements.", "properties": {"density": {"bar": "met", "least_change_taken_as_resolved": "12%"}, "Young's modulus": {"bar": "missed, with an error in a change of 21% (23% among films), against a bar of 11% and 64% for predicting no change", "least_change_taken_as_resolved": "26%"}, "refractive index": {"bar": "missed, with an error in a change of 4.1% among films, against a bar of 3.5% and 19% for predicting no change", "least_change_taken_as_resolved": "7%"}, "dielectric constant κ": {"bar": "missed, with an error in a change of 37% (45% among films), against a bar of 15% and 90% for predicting no change", "least_change_taken_as_resolved": "57%"}, "mean bond length": {"bar": "missed, with an error in a change of 2.7% among films, against a bar of 2% and 22% for predicting no change", "least_change_taken_as_resolved": "4%"}, "mean coordination number": {"bar": "missed, with an error in a change of 13% (15% among films), against a bar of 10% and 69% for predicting no change", "least_change_taken_as_resolved": "17%"}}}, "atoms_in_the_cell": {"Ga": 12, "In": 16, "O": 62, "Sn": 10}, "density_g_per_cm3": 6.417, "youngs_modulus_gpa": 118.935, "mean_coordination": 5.368, "mean_bond_length_angstrom": 2.057, "formation_energy_ev_per_atom": -1.856, "static_dielectric_constant": 15.702, "refractive_index": 2.099, "bulk_modulus_gpa": 116.836, "shear_modulus_gpa": 44.701, "electronic_dielectric_constant": 4.201, "hse06_gap_between_levels_at_gamma_ev": 2.658, "failures": [], "structure_from_the_learned_potential": {"cubic_cell_side_angstrom": 10.825, "positions_angstrom": {"Ga": [[4.771, 10.101, 1.231], [9.696, 6.218, 1.358], [3.823, 0.56, 3.634], [10.71, 0.147, 4.777], [9.748, 8.384, 5.323], [5.848, 1.873, 8.059], [10.547, 10.175, 7.927], [6.015, 10.206, 6.166], [7.541, 6.688, 3.796], [3.64, 2.27, 6.069], [5.422, 4.821, 3.191], [10.081, 8.95, 0.041]], "In": [[4.533, 7.874, 4.052], [5.384, 9.606, 9.126], [7.831, 4.576, 9.646], [6.79, 7.332, 0.927], [7.398, 7.543, 7.078], [8.658, 3.327, 2.029], [8.552, 1.155, 9.558], [1.301, 8.76, 2.65], [1.723, 6.495, 4.878], [4.31, 5.059, 10.14], [2.36, 8.569, 10.124], [2.773, 1.302, 9.469], [3.002, 2.797, 1.529], [0.157, 3.447, 10.293], [6.232, 4.562, 6.466], [5.928, 1.952, 0.787]], "O": [[1.394, 6.428, 6.965], [2.61, 2.187, 3.483], [3.76, 10.397, 10.388], [5.735, 6.652, 2.664], [0.515, 6.954, 1.567], [0.386, 7.998, 9.574], [3.394, 5.092, 8.219], [6.432, 5.423, 4.637], [6.401, 0.852, 9.513], [4.277, 2.958, 10.598], [0.308, 7.901, 4.289], [6.578, 10.766, 1.422], [6.691, 1.117, 6.546], [3.053, 8.353, 5.738], [9.475, 0.851, 7.537], [0.665, 10.089, 6.187], [7.631, 8.313, 2.765], [2.305, 3.496, 5.879], [10.66, 1.882, 5.263], [3.81, 9.626, 2.828], [3.792, 6.013, 5.268], [1.225, 4.989, 3.52], [7.959, 3.323, 5.673], [9.551, 10.159, 1.574], [1.664, 10.411, 8.509], [4.328, 1.126, 1.863], [10.72, 4.239, 6.346], [9.142, 3.145, 8.743], [6.37, 3.634, 8.301], [9.572, 10.118, 9.546], [7.599, 2.87, 0.222], [5.655, 0.345, 4.303], [3.584, 8.241, 8.464], [4.006, 2.067, 7.87], [2.717, 7.268, 3.062], [3.891, 4.637, 2.202], [3.145, 6.697, 0.153], [8.545, 5.553, 2.653], [9.825, 8.43, 7.204], [8.211, 1.392, 3.342], [9.48, 4.661, 0.39], [1.731, 4.233, 0.642], [6.039, 8.543, 5.329], [5.459, 8.663, 0.173], [8.852, 7.541, 0.345], [8.491, 7.063, 5.345], [6.935, 9.388, 7.757], [1.346, 2.662, 8.689], [6.434, 3.256, 2.806], [1.745, 1.497, 0.478], [0.909, 10.756, 3.25], [4.541, 10.398, 7.332], [1.038, 9.57, 0.725], [3.07, 0.621, 5.398], [9.926, 1.768, 0.195], [9.124, 9.998, 4.605], [10.662, 2.606, 2.591], [5.718, 6.365, 7.454], [0.447, 5.164, 9.053], [8.551, 6.167, 8.29], [6.276, 5.642, 10.593], [5.112, 3.098, 5.327]], "Sn": [[1.564, 4.338, 7.582], [9.511, 2.716, 6.794], [2.658, 9.982, 6.778], [10.475, 6.76, 8.216], [3.763, 6.796, 7.115], [2.206, 5.812, 1.735], [6.741, 2.053, 4.603], [1.001, 3.163, 4.251], [7.962, 10.267, 2.813], [0.211, 0.773, 1.508]]}}, "structure_relaxed_by_dft": {"cubic_cell_side_angstrom": 10.789, "positions_angstrom": {"Ga": [[4.737, 10.053, 1.223], [9.675, 6.19, 1.353], [3.812, 0.551, 3.625], [10.667, 0.18, 4.77], [9.749, 8.369, 5.315], [5.802, 1.871, 8.033], [10.515, 10.136, 7.906], [6.017, 10.176, 6.15], [7.542, 6.652, 3.802], [3.597, 2.284, 6.024], [5.388, 4.804, 3.199], [10.049, 8.9, 0.049]], "In": [[4.536, 7.825, 4.039], [5.368, 9.563, 9.096], [7.807, 4.567, 9.628], [6.769, 7.311, 0.937], [7.39, 7.524, 7.048], [8.629, 3.305, 2.017], [8.508, 1.137, 9.511], [1.348, 8.749, 2.654], [1.713, 6.437, 4.846], [4.338, 5.026, 10.056], [2.349, 8.536, 10.085], [2.755, 1.293, 9.422], [3.007, 2.783, 1.503], [0.149, 3.408, 10.259], [6.195, 4.563, 6.466], [5.908, 1.917, 0.762]], "O": [[1.414, 6.435, 6.946], [2.643, 2.186, 3.47], [3.738, 10.36, 10.339], [5.701, 6.623, 2.643], [0.522, 6.964, 1.539], [0.386, 7.973, 9.53], [3.402, 5.05, 8.159], [6.4, 5.432, 4.648], [6.356, 0.844, 9.492], [4.261, 2.938, 10.534], [0.337, 7.881, 4.268], [6.563, 10.704, 1.418], [6.685, 1.136, 6.527], [3.078, 8.334, 5.692], [9.445, 0.851, 7.489], [0.664, 10.041, 6.154], [7.617, 8.272, 2.769], [2.245, 3.506, 5.836], [10.635, 1.929, 5.256], [3.773, 9.578, 2.825], [3.783, 5.966, 5.243], [1.17, 4.972, 3.473], [7.924, 3.342, 5.67], [9.521, 10.091, 1.592], [1.648, 10.373, 8.483], [4.316, 1.108, 1.849], [10.623, 4.326, 6.436], [9.097, 3.128, 8.733], [6.312, 3.641, 8.303], [9.545, 10.093, 9.531], [7.555, 2.874, 0.227], [5.651, 0.34, 4.293], [3.554, 8.239, 8.407], [3.961, 2.084, 7.83], [2.724, 7.218, 3.04], [3.857, 4.615, 2.205], [3.134, 6.649, 0.099], [8.533, 5.511, 2.658], [9.788, 8.399, 7.2], [8.197, 1.395, 3.333], [9.454, 4.633, 0.391], [1.699, 4.198, 0.656], [6.044, 8.507, 5.316], [5.421, 8.611, 0.17], [8.81, 7.497, 0.324], [8.507, 7.022, 5.339], [6.933, 9.365, 7.748], [1.311, 2.63, 8.628], [6.409, 3.242, 2.81], [1.726, 1.5, 0.455], [0.918, 10.741, 3.249], [4.536, 10.39, 7.309], [1.05, 9.552, 0.727], [3.041, 0.615, 5.38], [9.858, 1.742, 0.209], [9.079, 9.979, 4.61], [10.629, 2.565, 2.567], [5.692, 6.373, 7.457], [0.498, 5.167, 9.081], [8.515, 6.134, 8.268], [6.263, 5.629, 10.567], [5.083, 3.107, 5.298]], "Sn": [[1.556, 4.328, 7.572], [9.478, 2.738, 6.786], [2.655, 9.938, 6.759], [10.444, 6.709, 8.186], [3.739, 6.774, 7.083], [2.199, 5.796, 1.693], [6.725, 2.066, 4.588], [1.017, 3.138, 4.171], [7.931, 10.228, 2.82], [0.211, 0.739, 1.484]]}}, "run_times": ["r²SCAN response to a field in our DFT code, 4 runs (100 atoms): 27 to 42 s each on one H100."]}